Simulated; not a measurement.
{"formula": "Li3Nb7O19", "space_group": "P6_3/m", "property": "band gap under pressure", "method": {"name": "r²SCAN, from cells of slightly less and more volume with the shape and atoms relaxed, at 0 K", "program": "dft", "known_error": "In our tests of r²SCAN on nine mostly stiff crystals without moments, the gap's dE/d ln V was on average 1.0 eV from the measured one and its dE/dP 7 meV per GPa, though a soft crystal's error per GPa can be many times that."}, "notes": ["The remaining notes are on the crystal's structure and ground state.", "The gap in r²SCAN is typically 20 to 30% too narrow, by our tests."], "caution": "Some of these results are doubtful; see the notes after them.", "structure": {"cell": {"a": 6.251, "c": 19.899}, "sites": [["Li", "6g", 0.5, 0, 0], ["Nb", "2b", 0, 0, 0], ["Nb", "12i", 0.0284, 0.3344, 0.155], ["O", "4e", 0, 0, 0.1642], ["O", "4f", "1/3", "2/3", 0.1402], ["O", "6h", 0.0753, 0.3642, 0.25], ["O", "12i", 0.0581, 0.291, 0.0547], ["O", "12i", 0.0897, 0.4235, 0.6495]], "relaxed_in": "r²SCAN", "starting_structure": "a calculated one from the Materials Project"}, "values": {"gap_slope_with_pressure_meV_per_GPa": 15.9, "gap_slope_with_log_volume_eV": -2.92, "least_direct_gap_slope_with_log_volume_eV": -4.46, "hydrostatic_bulk_modulus_GPa": 184}, "ground_state": {"method": "r²SCAN", "program": "dft", "energy_above_hull_meV_per_atom": 85, "band_gap_eV": 2.63, "magnetic_order": "none"}, "notes_on_the_results": {"notes": ["With 2% less and more volume (steps of 0.02 in ln V), and the shape and atoms relaxed, the pressure changes by +3.81 and −3.55 GPa, which is a bulk modulus of 184 GPa. Each 1% of volume changes a by 0.31% and c by 0.38%.", "The r²SCAN gap changes by +61 meV when squeezed and by −56 meV when stretched, so dE/d ln V is −2.92 eV and dE/dP is 15.9 meV per GPa.", "The least direct gap changes by +90 meV when squeezed and by −89 meV when stretched, so its dE/d ln V is −4.46 eV and its dE/dP is 24.2 meV per GPa.", "In this method a strain lowers the structure's energy, so it is mechanically unstable, and these results are for it with its symmetry kept."]}, "run_times": {"this_property": ["r²SCAN relaxation in a fixed cell, 7 runs (58 atoms, 72 k-points): from 19 s (1 step) to 58 s (5 steps) on 16 vCPUs, summing to 4.3 min.", "r²SCAN single point with band energies, 3 runs (58 atoms, 32 k-points, bands at 24 k-points): 17 to 20 s each on 16 vCPUs (AMD EPYC), summing to 56 s.", "Together these used 83 vCPU-minutes."]}}